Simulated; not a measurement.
{"formula": "Cs6I5", "space_group": "C2/m", "property": "Bader charges", "method": {"name": "r²SCAN+rVV10, with Bader's analysis of the density", "program": "our DFT code", "known_error": "In our tests on over 100 crystals, our DFT code's and VASP's mean charges of an element differed by 0.01 e in the median, and by about 0.3 e at most, in perchlorates, where our DFT code's match a calculation with all the electrons."}, "notes": ["A Bader charge is not an oxidation state: in a salt it's usually smaller, and in an alloy it also counts how the atoms share the space.", "Our own script averages the atoms' charges, and gives any maximum of the density on a bond between two like atoms of a non-metal or metalloid to those atoms.", "The values leave out spin–orbit coupling.", "The remaining notes are on the crystal's structure and ground state.", "r²SCAN+rVV10 can choose the wrong magnetic order, or give one to a crystal that really has none."], "caution": "The crystal's structure or ground state is in some doubt; see the notes after the results.", "values": {"mean_charges_e": {"Cs": 0.76, "I": -0.83}, "mean_basin_volumes_Å3": {"Cs": 47.5, "I": 65.3}, "electrons_outside_the_atoms_per_formula_unit": 0.42}, "structure": {"cell": {"a": 9.386, "b": 16.24, "c": 9.382, "beta": 109.55}, "sites": [["Cs", "4i", 0.2545, 0, 0.7501], ["Cs", "8j", 0.2457, 0.336, 0.7461], ["I", "2a", 0, 0, 0], ["I", "4g", 0, 0.3299, 0], ["I", "4h", 0, 0.1658, 0.5]], "relaxed_in": "r²SCAN+rVV10", "starting_structure": "a calculated one from the Alexandria database"}, "ground_state": {"method": "r²SCAN+rVV10", "program": "our DFT code", "energy_above_hull_meV_per_atom": 56, "magnetic_order": "ferromagnetic", "kind_of_order_is_decided_in_this_method": false}, "notes_on_the_results": {"notes": ["The density has maxima away from the nuclei, whose 0.42 electrons per formula unit belong to no atom.", "The basins leave out 9% of the cell, where the density is under 0.001 electrons per bohr³ or belongs to no atom.", "The remaining notes are on the crystal's structure and ground state.", "The magnetic order is undecided, since a rougher run with opposed spins, which are slight within the atomic spheres, ended near or below parallel spins and wasn't followed up.", "In r²SCAN+rVV10, a gap as narrow as this crystal's is often half the real one, or less."]}, "run_times": {"this_property": ["Our DFT code, r²SCAN+rVV10 single point with Bader charges (11 atoms, 63 k-points, spin-polarised): 72 s on 16 vCPUs (Intel Xeon)."]}}